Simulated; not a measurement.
{"step": "Al(acac)Cl* → Al(acac)* + Cl*", "abbreviations": {"acac": "acetylacetonate, C5H7O2"}, "face": "RuAl(110)", "about": "Part of a network of reactions for the thermal atomic layer deposition of RuAl on itself. The slab was cut from the crystal at rev-vdW-DF2's lattice (a = 2.993 Å), and is 6.3 Å thick, with its lowest 50% of atoms held and Al and Ru outermost. In rev-vdW-DF2 its surface energy is 42% above that of the lowest face that was tried, (100), at chemical potentials midway between those of the film's equilibria with its two neighbouring solids. In rev-vdW-DF2's tests of this slab with Cl, CO and an adatom, a finer k-mesh than the energies' moved an energy of adsorption by up to 0.007 eV (0.4%), a wider cell (where the site was the same) by 0.01 eV (0.6%), and more held layers by 0.05 eV (2.7%), where the percentages are of those energies' mean size. The clean slab has no moment in rev-vdW-DF2, but r²SCAN+rVV10 has a magnetic state that is 1 meV an atom lower, which isn't used.", "method": "Plane-wave PAW DFT in our DFT code. rev-vdW-DF2 made the structures and vibrations, from starts that learned potentials proposed, and r²SCAN+rVV10, optB88-vdW and RPBE are single points on those structures. optB88-vdW is close kin to rev-vdW-DF2, so their agreement shows little, and RPBE has no dispersion, so it binds large fragments too weakly. A star marks what is adsorbed. Each fragment is alone in its cell on a clean face, where a film that grows is crowded and rough. Energies are electronic, with no zero-point energy unless they say so. The slab is Al32Ru32, with its lowest 32 atoms held, in a cell of 1.01 nm² by 25 Å, with a dipole correction. Its k-mesh is 2×2 shifted for structures and 3×3 for energies, which are extrapolated from a Gaussian smearing of 0.2 eV. Each energy had a search for lower electronic states. rev-vdW-DF2's also tested for a magnet, and the other methods have spin only where it found one. Wavenumbers are with the slab held still, so by the reduced mass the stretch of a bond to one of its atoms is too low, by up to about half where that atom is much the lighter. Reactants and products are each at their lowest found, and apart, from runs that aren't among those timed here. Atoms count as bonded within 1.22 times the sum of their covalent radii plus 0.1 Å, and hollows of different stacking aren't told apart.", "search": "The learned potential PET-MAD began 18 scans and 40 guesses with the bonds half made, and refined the lowest, which it also tried at 24 other places. Another learned potential climbed from 32 copies of the lowest tops. DFT tried 3 of the lowest paths, and a lower one may exist. Moves between sites and conformers are taken to be faster than the step. One calculator jumped between all these structures, which is the likely cause of any warning on its trajectory's energy.", "known_errors": ["Against 15 barriers of small molecules on Ru, Rh, Ir and NiAl, derived from measurements (three are those of functionals that match molecular beams, one of them RPBE), the mean absolute error was 0.41 eV (46% of the mean size) in rev-vdW-DF2, 0.50 (55%) in r²SCAN+rVV10, 0.35 (39%) in optB88-vdW and 0.16 (18%) in RPBE. On average rev-vdW-DF2 put the 7 from the gas 0.56 eV (77%) too low, the 5 splittings on the surface 0.29 eV (31%) too low and the 3 recombinations 0.28 eV (22%) too high. In rev-vdW-DF2, 29 differences between them of over 0.2 eV (0.87 on average) were 58% off, and 86% had the right sign. So rev-vdW-DF2 missed our pass mark (0.2 eV and 25%, with differences under 50% off and 85% right in sign). RPBE met it. Trends between faces are barely tested. No measured case had a halogen, a precursor or a large ligand, or was on Mo or a silicide.", "In all 26 whole reactions that were checked against tabulated enthalpies (of metal halides, carbonyls and RuO₄), all four methods put the way from the gaseous precursor to the film too far uphill, by a mean 1.6 to 1.9 eV a molecule (47% to 57% of the mean size). Their spread doesn't show this error, and how it's shared among the steps is unknown.", "A random 162 steps were searched again on PET-MAD alone, about three times as hard and from another seed. In rev-vdW-DF2 its top was over 0.1 eV lower (about 14% of a typical barrier) in 24, and that much higher in 11. Only 10 of the lower ones were converged saddles that lead to the products, and those were at most 0.5 eV lower.", "As a test of the program alone, VASP made r²SCAN+rVV10 single points on the same structures for 1099 steps of smaller fragments without spin. Its barriers differed from our DFT code's by a mean 0.004 eV (0.6% of their mean size), and by at most 0.03."], "outcome": "The top is a saddle that was converged on DFT's forces, with a negative curvature along its mode. DFT relaxations from its two sides gave the structures before and after it. Those could stop at 0.05 eV/Å, so either may be a shelf and no true minimum.", "top_above_the_reactants_eV": {"rev-vdW-DF2": 0.53, "r²SCAN+rVV10": 0.65, "optB88-vdW": 0.4, "RPBE": -0.52, "range": "1.17 eV, 223% of their mean size (0.25 eV without RPBE)"}, "reaction_energy_eV": {"rev-vdW-DF2": 0.51, "r²SCAN+rVV10": 0.64, "optB88-vdW": 0.42, "RPBE": -0.49, "range": "1.13 eV, 219% of their mean size (0.22 eV without RPBE)", "signs": "differ, but only by RPBE's"}, "rates": {"about": "By transition-state theory, at kT/h over the highest in free energy of the top and the two sides, with no tunnelling, diffusion or count of equivalent paths. Where two fragments meet, a constant is per site, and is to be multiplied by both coverages. The adsorbate's atoms vibrate harmonically on a rigid slab, with imaginary modes and those under 50 cm⁻¹ raised to that, which understates the entropy of what is loosely bound.", "°C": [200, 300, 400], "forward": {"rev-vdW-DF2_zero_point_change_to_the_top_eV": 0.1, "rev-vdW-DF2_prefactor_over_the_top_at_300_°C_per_s": "1.2e+15", "log10_rate_constant_per_s": {"rev-vdW-DF2": [8.3, 9.6, 10.4], "r²SCAN+rVV10": [7.1, 8.6, 9.6], "optB88-vdW": [9.7, 10.7, 11.4], "RPBE": [13.0, 13.1, 13.1], "range": [5.9, 4.5, 3.5], "range_without_RPBE": [2.6, 2.1, 1.8]}}, "backward": {"rev-vdW-DF2_zero_point_change_to_the_top_eV": 0.0, "rev-vdW-DF2_prefactor_over_the_top_at_300_°C_per_s": "3.8e+12", "log10_rate_constant_per_s": {"rev-vdW-DF2": [12.4, 12.4, 12.4], "r²SCAN+rVV10": [12.5, 12.5, 12.5], "optB88-vdW": [12.8, 12.8, 12.7], "RPBE": [6.4, 7.1, 7.6], "range": [6.4, 5.7, 5.1], "range_without_RPBE": [0.4, 0.4, 0.3]}}}, "in_rev-vdW-DF2": {"apart": {"Al(acac)Cl*": "Al to 2 Al and 1 Ru; C to 1 Ru (×3); H to 1 Ru; C to 1 Al and 1 Ru; O to 1 Al (×2)", "Al(acac)*": "Al to 2 Al and 2 Ru", "Cl*": "Cl to 1 Al and 2 Ru"}, "along_the_path": {"before": {"eV_against_the_top_on_the_structures_mesh": -0.21, "parting_Al1–Cl16_Å": 2.24, "bonded": "Al to 2 Al and 2 Ru; Cl to 1 Ru"}, "top": {"eV_against_the_top_on_the_structures_mesh": 0.0, "parting_Al1–Cl16_Å": 2.69, "bonded": "Al to 2 Al and 2 Ru; Cl to 1 Ru"}, "after": {"eV_against_the_top_on_the_structures_mesh": -0.11, "parting_Al1–Cl16_Å": 3.29, "bonded": "Al to 2 Al and 2 Ru; Cl to 2 Ru"}}, "at_the_top": {"bonds_to_the_slab_Å": {"Al1–Ru(s)": [2.46, 2.53], "Al1–Al(s)": [2.91, 2.92], "Cl16–Ru(s)": [2.46]}, "own_bonds_Å": {"C2–C6": 1.49, "Al1–O7": 1.83, "C6–O7": 1.3, "C6–C8": 1.4, "C8–C10": 1.4, "C10–C11": 1.49, "Al1–O15": 1.83, "C10–O15": 1.3, "Al1–Cl16": 2.69}, "bader_charge_e": 0.58, "bader_charges_e": {"Al1": 2.11, "C2": 0.02, "C6": 0.73, "O7": -1.3, "C8": -0.04, "C10": 0.73, "C11": 0.02, "O15": -1.3, "Cl16": -0.6}, "work_function_eV": {"clean": 4.91, "with_it": 3.72}, "d_band_centre_of_the_bonded_atoms_when_clean_eV": -0.83, "largest_move_of_a_slab_atom_Å": 0.18, "wavenumbers_cm-1": "101i 20 29 42 56 94 97 119 135 152 155 171 200 245 264 367 385 411 533 535 611 641 691 782 936 937 1001 1008 1014 1019 1172 1284 1341 1346 1361 1412 1414 1428 1430 1522 1523 2931 2932 2997 2999 3054 3055 3121", "structure_Å": "Al1 0.00 0.00 2.00; C2 1.13 -2.88 4.65; H3 2.13 -2.53 4.92; H4 0.65 -3.37 5.51; H5 1.27 -3.63 3.84; C6 0.33 -1.75 4.10; O7 0.92 -1.06 3.18; C8 -0.97 -1.48 4.55; H9 -1.40 -2.12 5.32; C10 -1.73 -0.38 4.11; C11 -3.09 -0.09 4.65; H12 -3.82 -0.24 3.84; H13 -3.35 -0.74 5.50; H14 -3.15 0.97 4.94; O15 -1.32 0.44 3.19; Cl16 1.52 2.20 2.33; Al(s) 1.71 -1.19 -0.04; Al(s) -1.70 1.22 -0.04; Ru(s) 0.92 1.31 0.12; Ru(s) -0.90 -1.26 0.00"}}, "notes": ["In RPBE the top lies below the reactants or the products, so the barrier is only the rise to the higher of those."], "run_times": ["a search for a fragment's poses with the learned potential PET-MAD (80 atoms): 531 s on 16 vCPUs (AMD EPYC).", "a search for a step's saddles with the learned potential PET-MAD (80 atoms): 629 s on 16 vCPUs (AMD EPYC).", "rev-vdW-DF2 search for a saddle and its ends in our DFT code, with the learned potential PET-MAD choosing the steps, 2 runs (80 atoms): 222 to 601 s each on 16 vCPUs (AMD EPYC, Intel Xeon).", "rev-vdW-DF2 relaxation of a slab in our DFT code (64 atoms): 22 s on 16 vCPUs (AMD EPYC).", "rev-vdW-DF2 single point on a slab in our DFT code, with a search for lower electronic states, 3 runs (64 to 80 atoms): 15 to 615 s each on 16 vCPUs (AMD EPYC, Intel Xeon).", "r²SCAN+rVV10 single point on a slab in our DFT code, with a search for lower electronic states, 2 runs (64 to 80 atoms): 202 to 383 s each on 16 vCPUs (Intel Xeon).", "optB88-vdW single point on a slab in our DFT code, with a search for lower electronic states, 2 runs (64 to 80 atoms): 29 to 81 s each on 16 vCPUs (AMD EPYC, Intel Xeon).", "RPBE single point on a slab in our DFT code, with a search for lower electronic states, 2 runs (64 to 80 atoms): 23 to 24 s each on 16 vCPUs (AMD EPYC).", "searches for saddles and their ends with a learned potential, and not DFT (80 atoms): 11 s on one shared H100.", "rev-vdW-DF2 force constants of an adsorbate by finite differences in our DFT code, 3 runs (80 atoms): 337 to 488 s each on 16 vCPUs (AMD EPYC, Intel Xeon)."]}